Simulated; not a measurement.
{"formula": "Ag3VSe2S2", "space_group": "Cmm2", "property": "surface energy and band edges", "of": {"face": "(0 0 1)", "terminations": ["half a plane of Ag, with 2 Se at 1.63 Å beneath it as cut", "half a plane of Ag, with 2 S at 1.70 Å beneath it as cut"]}, "method": {"name": "r²SCAN+rVV10 on a slab", "program": "dft"}, "notes": ["The cut leaves half of one plane on each side, and a face that ends in a whole plane can have very different values.", "The cut breaks 2.8 Ag–S (2.48 Å) and 2.8 Ag–Se (2.56 Å) bonds per nm², besides 2.8 Ag–V (2.99 to 3.00 Å) contacts, for the two new faces together.", "The slab's two sides differ, so its energy and stress are their means, and any pair of numbers is in the order of the terminations.", "The slab is bare and stoichiometric. A learned potential (PET-OMat) chose its cut.", "The remaining notes are on the crystal's structure and ground state.", "r²SCAN+rVV10 puts Cu's and Ag's filled d levels too high, so such a compound's gap is typically 0.6 to 1.1 eV too narrow, and can close."], "caution": "Some of these results are doubtful; see the notes after them.", "values": {"mean_surface_energy_J_per_m2": null, "ionisation_energy_eV": null, "electron_affinity_eV": null}, "structure": {"cell": {"a": 8.184, "b": 8.775, "c": 5.996}, "sites": [["Ag", "2a", 0, 0, 0], ["Ag", "4c", 0.25, 0.25, 0.5033], ["V", "2a", 0, 0, 0.4994], ["Se", "4d", 0.2411, 0, 0.7286], ["S", "4e", 0, 0.2061, 0.2837]], "relaxed_in": "r²SCAN+rVV10", "starting_structure": "a calculated one from the Open Quantum Materials Database", "slab": {"atoms": 64, "thickness_A": 24.0, "surface_cell": {"a": 8.18, "b": 8.78, "gamma": 90.0}}}, "ground_state": {"method": "r²SCAN+rVV10", "program": "dft", "energy_above_hull_meV_per_atom": 102, "magnetic_order": "none"}, "notes_on_the_results": {"notes": ["As cut, the slab has an electric field inside, from a polar cut or from charge that passes between its sides, and it wasn't relaxed. Another termination of this face needn't have one. Such a field tilts a slab's levels, and makes its energy depend on its thickness. So its figures are unreliable, and none is given as a value."], "on_the_method": {"known_error": "None applies, since it gives no value."}}, "run_times": {"this_property": ["The learned potential PET-OMat, first guess at the structure, which DFT may not use (8 atoms): 12 s on 4 vCPUs (AMD EPYC).", "The learned potential PET-OMat, screening and relaxations of candidate slabs, 4 runs (at most 128 atoms): from 45 s (1 face) to 5.4 min (12 faces) on 16 vCPUs (AMD EPYC), summing to 9.5 min.", "r²SCAN+rVV10 single point, 25 runs: from 13 s (16 atoms, 96 k-points) to 2.5 min (48 atoms, 49 k-points, cell with vacuum) on 16 vCPUs (AMD EPYC), summing to 26 min.", "r²SCAN+rVV10 single point, 5 runs: from 17 s (8 atoms, 150 k-points) to 31 s (24 atoms, 6 k-points, cell with vacuum) on 4 vCPUs (AMD EPYC), summing to 1.8 min.", "r²SCAN+rVV10 relaxation in a fixed cell, 10 runs (cell with vacuum): from 35 s (32 atoms, 9 k-points, 5 steps) to 3.6 min (48 atoms, 25 k-points, 9 steps) on 16 vCPUs (AMD EPYC), summing to 14 min.", "r²SCAN+rVV10 single point with band energies, 4 runs (cell with vacuum): from 1.7 min (40 atoms, 20 k-points, bands at 29 k-points) to 2.6 min (48 atoms, 49 k-points, bands at 13 k-points) on 16 vCPUs (AMD EPYC), summing to 8.7 min.", "r²SCAN+rVV10 single point with band energies, 2 runs (8 atoms, bands at 1 k-point): 14 s (105 k-points) and 15 s (108 k-points) on 4 vCPUs (AMD EPYC).", "HSE06 single point with band energies (8 atoms, 105 k-points, bands at 7 k-points): 54 s on 16 vCPUs (AMD EPYC).", "HSE06 single point, 4 runs (cell with vacuum): from 72 s (24 atoms, 6 k-points) to 3.1 min (32 atoms, 9 k-points) on 16 vCPUs (AMD EPYC), summing to 9.1 min.", "Together these used 18 vCPU-hours.", "These runs were for 7 cuts of its faces together."]}}